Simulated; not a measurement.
{"formula": "Ba2ScSbO6", "space_group": "Fm-3m", "property": "point defect", "of": {"defect": "W on Sb's site"}, "method": {"name": "r²SCAN supercell at one k-point, searched from several starting structures in PBEsol, relaxed in VASP, given its energies by single points in our DFT code, corrected for its size, and set against HSE06's band edges", "program": "VASP 6.6.1 for the supercells' structures, with our DFT code for their energies, our DFT code for the band edges and the permittivity, and pydefect 0.10.1 for the correction", "known_error": "Twenty donors' levels were 0.15 eV from measured ones on average, but the seven deeper than 0.1 eV were 0.4 off and the worst 1.4; formation energies were 0.5 eV off for Schottky and Frenkel pairs, nearly all in halides, and a like calculation of neutral oxygen vacancies was 0.8 eV off. All those tests but the oxygen vacancies' had VASP's energies for the supercells, and not our DFT code's. The cells weren't relaxed again in our DFT code, which would usually change the energies only slightly. A capture's relaxation and emission peak are more sensitive to that."}, "notes": ["Where W has a partly filled d or f shell, its levels are less sure, since r²SCAN misplaces such a shell.", "Spin–orbit coupling is left out, though it is strong in the 5d shell of W, so any level or spin that involves that shell is less sure.", "The remaining notes are on the crystal's structure and ground state.", "The gap in r²SCAN is typically 20 to 30% too narrow, by our tests."], "caution": "Some of these results are doubtful; see the notes after them.", "structure": {"cell": {"a": 8.221}, "sites": [["Ba", "8c", 0.25, 0.25, 0.25], ["Sc", "4a", 0, 0, 0], ["Sb", "4b", 0.5, 0.5, 0.5], ["O", "24e", 0.257, 0, 0]], "relaxed_in": "r²SCAN", "starting_structure": "a calculated one from the Materials Cloud three-dimensional crystals database, as copied in the data set Massive Atomic Diversity"}, "values": {"host_band_gap_eV": 5.34, "stable_charges": [1, 0, -1, -2], "transition_levels": [{"charges": "+1/0", "above_valence_band_eV": 3.94, "below_conduction_band_eV": 1.4}, {"charges": "0/-1", "above_valence_band_eV": 4.33, "below_conduction_band_eV": 1.01}, {"charges": "-1/-2", "above_valence_band_eV": 4.71, "below_conduction_band_eV": 0.63}], "formation_energy_with_fermi_level_at_valence_band_top_eV": {"+1": -3.02, "0": 0.92, "-1": 5.26, "-2": 9.97, "-3": null}, "formation_energy_with_fermi_level_in_mid_gap_eV": -0.35, "growth_for_these_energies": {"favours_the_defect": "most", "chemical_potentials_from_elements_at_0_K_eV": {"W": -2.75, "Sb": 0.0}, "in_equilibrium_with": ["elemental Sb", "solid Ba₆Sc₂W₃O₁₈ (structure by analogy)", "solid Ba₃Sc₂WO₉ from our own calculations"]}, "unpaired_electrons": {"+1": 0, "0": 1, "-1": 2, "-2": 3}, "capture_of_a_carrier": {"charge_before": 0, "captures": "hole", "zero_phonon_line_eV": 3.95, "relaxation_energy_eV": 1.0, "mean_phonon_energy_meV": 85, "huang_rhys_factor": null, "classical_barrier_to_nonradiative_capture_eV": null, "emission_peak_if_radiative_eV": 2.94, "emission_width_at_300_K_eV": 0.71}}, "ground_state": {"method": "r²SCAN", "program": "our DFT code", "energy_above_hull_meV_per_atom": 0, "magnetic_order": "none"}, "notes_on_the_results": {"notes": ["Charges from +1 to −3 were calculated, in a supercell of 60 atoms whose images lie 10.1 Å apart. There, at one mean-value k-point, away from Γ, VASP relaxed 20 defect structures with PBEsol, and then, with r²SCAN, the best at each charge that the defect held. A relaxation stops, often at its first step in the second functional, once it is predicted to gain under 4 meV more in the first or 8 meV in the second, and that gain is counted. One that runs out of steps may have up to 50 meV left. The size correction (after Kumagai and Oba) uses a static permittivity of 20.", "Aligned by the mean electrostatic potential, HSE06's valence-band top lies 0.79 eV below r²SCAN's, and its conduction-band bottom 0.46 eV above r²SCAN's, whose gap is 4.09 eV with the supercell's settings. These values leave out spin–orbit coupling, which hardly changes the ground state's gap. Unless it is said below, a deep level stays put while those edges move, so its depth changes by that edge's shift.", "The formation energies and levels are from single points in our DFT code with r²SCAN, at the same k-point, on the structures that VASP relaxed: the perfect cell's and the defect's at charges of +1, 0, −1, −2 and −3. The elements' energies are our DFT code's too, as the chemical potentials are. The structures, the spins, the orbitals that decide which states count and the relaxation that follows a capture are VASP's. So are r²SCAN's own gap and band edges above, and the energy by which the perfect crystal traps a carrier, which therefore compares only roughly with the energies here.", "At a charge of +1, it has 6 O at 1.94 Å, where Sb had 6 O at 2.00 Å. At a charge of 0, with one unpaired electron and 77% of the atoms' spin on one W, it has 6 O at 1.94 to 2.02 Å, where Sb had 6 O at 2.00 Å. At a charge of −1, with two unpaired electrons and 83% of the atoms' spin on one W, it has 6 O at 2.02 to 2.08 Å, where Sb had 6 O at 2.00 Å. At a charge of −2, with three unpaired electrons and 82% of the atoms' spin on one W, it has 6 O at 2.09 Å, where Sb had 6 O at 2.00 Å.", "At a charge of 0 the defect can capture a hole from the valence-band top, which frees 3.95 eV. The atoms then move, by 1.4 amu^½ Å in mass-weighted distance, and give 1.00 eV to phonons, so the emission peaks at 2.94 eV. Of that relaxation, 0.40 eV is the correction for the cell's size, mostly for the ions' polarisation beyond it. The motion and its forces are only those within the cell. By the forces that set off that motion, the phonons' mean energy is 85 meV. That makes the band 0.69 eV wide at half its height in the cold, and 0.71 eV at 300 K. The classical barrier to capture and the Huang–Rhys factor are too sensitive to the small forces that were left on the initial structure to be given. Any error in HSE06's gap passes into these energies. Stiff modes rule the phonons' mean energy, so a Huang–Rhys factor made from it would be a lower bound. This isn't the light of a transition within W's own d or f shells, which wasn't calculated. The hole is taken from its band's edge, though by this method it first traps itself in this crystal, by 0.27 eV, which would lower the zero-phonon line by as much. In our tests in GaN, this method's emission peaks were 0.15 to 0.9 eV too low.", "Where this defect's charge is −3, an atom has left its site, or a carrier lies some way off, so the defect has no clear centre. The size correction's point charge is then put at whichever of several places, among the defect's parts, makes the correction largest. One point charge describes so extended a defect only roughly, so that energy and its levels are less sure.", "O₂ is taken as no richer than at 1000 K and 1 bar, and all else is at 0 K. With the Fermi level less than 3.02 eV above the valence-band top, or near enough to the conduction-band bottom, its energy may be below zero, and if so it would form until it had pushed the Fermi level back.", "By this method, the last electron at a charge of −2 is bound hardly more deeply, if at all, than one that traps itself in the perfect crystal, which gains 0.63 eV with its self-interaction avoided. So it may belong or pass to the host, and that charge may not be stable. Each charge's spin was chosen at a k-point that splits degenerate levels, and in PBEsol unless another came close there, so a higher one may be the true one. Only the nearest neighbours are listed, so longer bonds may be left out. HSE06 often makes so wide a gap too narrow, by a few tenths of an eV or, in the widest, by over 2 eV, so levels may lie further from one edge or both than is given, and one just inside the true gap may be missed. The edges' error also passes into the formation energies of charged states, and of those with a shallow or localised carrier.", "At one or more charges, the potentials at the distant atoms, on which the correction for the supercell's size is aligned, disagree among themselves. So that correction is unusually uncertain there, and the values that it's likeliest to spoil aren't given."]}, "run_times": {"this_property": ["Our DFT code, HSE06 single point (10 atoms, 4×4×4 k-mesh): 12 s on 16 vCPUs (Intel Xeon).", "Our DFT code, r²SCAN single point with band energies (10 atoms, 5×5×5 k-mesh, bands at 4 k-points): 8 s on 4 vCPUs (Intel Xeon).", "Our DFT code, r²SCAN DFPT Γ-point phonons, permittivity and Born charges with their ground state (10 atoms, 4×4×4 k-mesh, further k-points of its own for the field's response): 37 s on 4 vCPUs (AMD EPYC).", "pydefect, finite-size charge corrections, 25 runs: 1 to 5 s each on 4 vCPUs, summing to 67 s.", "Our DFT code, r²SCAN single point, 6 runs (60 atoms, 1 k-point): from 23 s to 57 s (charged cell) on 4 vCPUs (Intel Xeon), summing to 3.5 min.", "Its runs, timed or not, include those on the perfect crystal, and any on an element, but not those behind its hull of competing phases."]}}